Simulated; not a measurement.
{"material": "amorphous Al₀.₈Be₀.₂O₁.₄ on GaN", "family": "amorphous insulators on GaN and silicon carbide", "design": {"channel": "GaN", "host": "Al", "guest": "Be", "share": 0.2, "nitrogen": 0}, "what": "one periodic stack of amorphous Al₀.₈Be₀.₂O₁.₄ and GaN(0001), with two interfaces", "formula": "Al44Be11Ga120H18N120O86", "method": "Quenched from the melt with the learned potential PET-MAD, and partly relaxed in r²SCAN with the channel's inner planes held. The barriers use this stack's line-up, HSE06 edges for the channel, and dielectric-dependent PBE0 edges for the vibrating glass. The channel is two mirrored halves, whose backs are capped with hydrogen and face each other across a gap.", "check_against_measurements": {"summary": "Barriers for holes were compared with 18 photoemission values from three groups, mostly of simple oxides on GaN. A change of insulator within one group's values was 0.63 eV off, against 1.03 eV for predicting no change, but among the metal oxides alone it was hardly better than predicting no change. Barriers for electrons failed the same check (1.6 eV off, no better than no change), and oxynitrides, the interface's own dipole and the other properties are unchecked.", "properties": {"barrier for holes": {"bar": "missed, with an error in a change of 0.63 eV, where 0.5 was allowed and predicting no change gives 1.03", "least_change_taken_as_resolved": "0.65 eV"}}, "failed": {"barrier for electrons": "an error in a change of 1.63 eV, against a bar of 0.50 and 1.60 for predicting no change"}}, "known_limit": "Against 12 measured cases on GaN and SiC, ten of this method's conduction edges were within about 0.8 eV, as often high as low. MgO's was about 3 eV too low, and that of an oxide of Al and Ti 1.5 eV too high. So a change in the barrier for electrons between insulators was no better than predicting none.", "caveats": ["By our own rule, a cell is partly crystallised if its cations' strongest Bragg peak is over half a perfect crystal's. Glassy ones have 0.15 to 0.4 of it, and some lie between.", "The hybrid's gaps of these glasses can miss those of real films by about 2 eV either way. Silica's is 9.9 eV against a measured 8.9 (Afanas'ev and Stesmans, 2000), and MgO's barriers on GaN are 2.3 eV for holes and 0.1 for electrons, against a measured 1.2 and 2.8 (Supardan and colleagues, 2019)."], "against_photoemission": "This very pair wasn't compared. In the check's Al₂O₃ on GaN, the insulator's conduction edge over the channel's valence edge is 0.13 eV above the median of 3 series of measurements (whose values span 0.8 eV), and the barrier for holes is within 0.1 eV of the median of 2 series of measurements (whose values span 0.8 eV). This design may miss by another amount.", "quench_ps": 13.8, "partly_crystallised": false, "strongest_bragg_peak_of_the_cations": 0.197, "barriers_ev": {"electrons": 2.709, "holes": 1.469}, "r2scan_gap_at_one_k_point_ev": 1.963, "largest_force_left_ev_angstrom": 0.059, "structure_from_learned_potential": {"lattice_angstrom": [[9.567, 5.524, 0.0], [-9.567, 5.524, 0.0], [0.0, 0.0, 45.166]], "sites_fractional": [["Ga", 0.9932, 0.4934, 0.6239], ["Ga", 0.1531, 0.8342, 0.6251], ["Ga", 0.996, 0.0068, 0.6181], ["Ga", 0.1682, 0.332, 0.6204], ["Ga", 0.3362, 0.6686, 0.6239], ["Ga", 0.3343, 0.1689, 0.6204], ["Ga", 0.5001, 0.5002, 0.6203], ["Ga", 0.6681, 0.8399, 0.6219], ["Ga", 0.4975, 0.0053, 0.6202], ["Ga", 0.6663, 0.3379, 0.6186], ["Ga", 0.8268, 0.6655, 0.6205], ["Ga", 0.8315, 0.1684, 0.6164], ["N", 0.1639, 0.668, 0.6121], ["N", 0.324, 0.9952, 0.6082], ["N", 0.1694, 0.1677, 0.6053], ["N", 0.3337, 0.5036, 0.608], ["N", 0.497, 0.8363, 0.6079], ["N", 0.499, 0.3357, 0.6055], ["N", 0.6631, 0.6698, 0.6071], ["N", 0.8283, 0.0005, 0.6045], ["N", 0.6628, 0.1692, 0.6057], ["N", 0.8353, 0.5022, 0.6063], ["N", 0.993, 0.8342, 0.6071], ["N", 0.005, 0.3393, 0.606], ["Ga", 0.1663, 0.667, 0.5656], ["Ga", 0.3311, 0.9987, 0.5643], ["Ga", 0.1674, 0.1671, 0.5629], ["Ga", 0.3334, 0.5008, 0.5641], ["Ga", 0.4997, 0.8333, 0.5643], ["Ga", 0.4996, 0.3337, 0.5629], ["Ga", 0.6665, 0.6675, 0.5638], ["Ga", 0.8323, 0.9991, 0.5624], ["Ga", 0.6656, 0.1667, 0.5628], ["Ga", 0.8344, 0.5004, 0.5635], ["Ga", 0.9996, 0.8332, 0.5639], ["Ga", 0.0017, 0.3355, 0.5633], ["N", 0.0, 0.5, 0.5495], ["N", 0.1667, 0.8333, 0.5495], ["N", 0.0, 0.0, 0.5495], ["N", 0.1667, 0.3333, 0.5495], ["N", 0.3333, 0.6667, 0.5495], ["N", 0.3333, 0.1667, 0.5495], ["N", 0.5, 0.5, 0.5495], ["N", 0.6667, 0.8333, 0.5495], ["N", 0.5, 0.0, 0.5495], ["N", 0.6667, 0.3333, 0.5495], ["N", 0.8333, 0.6667, 0.5495], ["N", 0.8333, 0.1667, 0.5495], ["Ga", 0.0, 0.5, 0.5062], ["Ga", 0.1667, 0.8333, 0.5062], ["Ga", 0.0, 0.0, 0.5062], ["Ga", 0.1667, 0.3333, 0.5062], ["Ga", 0.3333, 0.6667, 0.5062], ["Ga", 0.3333, 0.1667, 0.5062], ["Ga", 0.5, 0.5, 0.5062], ["Ga", 0.6667, 0.8333, 0.5062], ["Ga", 0.5, 0.0, 0.5062], ["Ga", 0.6667, 0.3333, 0.5062], ["Ga", 0.8333, 0.6667, 0.5062], ["Ga", 0.8333, 0.1667, 0.5062], ["N", 0.1667, 0.6667, 0.492], ["N", 0.3333, 1.0, 0.492], ["N", 0.1667, 0.1667, 0.492], ["N", 0.3333, 0.5, 0.492], ["N", 0.5, 0.8333, 0.492], ["N", 0.5, 0.3333, 0.492], ["N", 0.6667, 0.6667, 0.492], ["N", 0.8333, 1.0, 0.492], ["N", 0.6667, 0.1667, 0.492], ["N", 0.8333, 0.5, 0.492], ["N", 0.0, 0.8333, 0.492], ["N", 1.0, 0.3333, 0.492], ["Ga", 0.1667, 0.6667, 0.4487], ["Ga", 0.3333, 1.0, 0.4487], ["Ga", 0.1667, 0.1667, 0.4487], ["Ga", 0.3333, 0.5, 0.4487], ["Ga", 0.5, 0.8333, 0.4487], ["Ga", 0.5, 0.3333, 0.4487], ["Ga", 0.6667, 0.6667, 0.4487], ["Ga", 0.8333, 1.0, 0.4487], ["Ga", 0.6667, 0.1667, 0.4487], ["Ga", 0.8333, 0.5, 0.4487], ["Ga", 0.0, 0.8333, 0.4487], ["Ga", 1.0, 0.3333, 0.4487], ["N", 0.0, 0.5, 0.4345], ["N", 0.1667, 0.8333, 0.4345], ["N", 0.0, 0.0, 0.4345], ["N", 0.1667, 0.3333, 0.4345], ["N", 0.3333, 0.6667, 0.4345], ["N", 0.3333, 0.1667, 0.4345], ["N", 0.5, 0.5, 0.4345], ["N", 0.6667, 0.8333, 0.4345], ["N", 0.5, 0.0, 0.4345], ["N", 0.6667, 0.3333, 0.4345], ["N", 0.8333, 0.6667, 0.4345], ["N", 0.8333, 0.1667, 0.4345], ["Ga", 0.0, 0.5, 0.3912], ["Ga", 0.1667, 0.8333, 0.3912], ["Ga", 0.0, 0.0, 0.3912], ["Ga", 0.1667, 0.3333, 0.3912], ["Ga", 0.3333, 0.6667, 0.3912], ["Ga", 0.3333, 0.1667, 0.3912], ["Ga", 0.5, 0.5, 0.3912], ["Ga", 0.6667, 0.8333, 0.3912], ["Ga", 0.5, 0.0, 0.3912], ["Ga", 0.6667, 0.3333, 0.3912], ["Ga", 0.8333, 0.6667, 0.3912], ["Ga", 0.8333, 0.1667, 0.3912], ["N", 0.1667, 0.6667, 0.377], ["N", 0.3333, 1.0, 0.377], ["N", 0.1667, 0.1667, 0.377], ["N", 0.3333, 0.5, 0.377], ["N", 0.5, 0.8333, 0.377], ["N", 0.5, 0.3333, 0.377], ["N", 0.6667, 0.6667, 0.377], ["N", 0.8333, 1.0, 0.377], ["N", 0.6667, 0.1667, 0.377], ["N", 0.8333, 0.5, 0.377], ["N", 0.0, 0.8333, 0.377], ["N", 1.0, 0.3333, 0.377], ["H", 0.3333, 1.0, 0.3544], ["H", 0.1667, 0.1667, 0.3544], ["H", 0.3333, 0.5, 0.3544], ["H", 0.5, 0.8333, 0.3544], ["H", 0.6667, 0.6667, 0.3544], ["H", 0.6667, 0.1667, 0.3544], ["H", 0.8333, 0.5, 0.3544], ["H", 0.0, 0.8333, 0.3544], ["H", 1.0, 0.3333, 0.3544], ["Ga", 0.9982, 0.4908, 0.997], ["Ga", 0.1573, 0.8182, 0.0017], ["Ga", 0.0029, 0.9934, 0.0058], ["Ga", 0.1672, 0.3288, 0.0016], ["Ga", 0.3346, 0.6585, 0.9952], ["Ga", 0.3371, 0.1583, 0.0029], ["Ga", 0.5049, 0.4998, 0.0021], ["Ga", 0.6683, 0.8305, 0.0002], ["Ga", 0.4999, 0.995, 0.0026], ["Ga", 0.6636, 0.3249, 0.9985], ["Ga", 0.839, 0.6577, 0.9961], ["Ga", 0.8372, 0.16, 0.0014], ["N", 0.1695, 0.6531, 0.0129], ["N", 0.3292, 0.9872, 0.015], ["N", 0.172, 0.1645, 0.0157], ["N", 0.3346, 0.497, 0.0134], ["N", 0.4977, 0.8244, 0.0128], ["N", 0.5005, 0.3292, 0.0149], ["N", 0.6746, 0.6672, 0.0135], ["N", 0.8338, 0.9946, 0.0159], ["N", 0.67, 0.1627, 0.0143], ["N", 0.8333, 0.4911, 0.0129], ["N", 0.9941, 0.8233, 0.0163], ["N", 0.0006, 0.3282, 0.0143], ["Ga", 0.1673, 0.6634, 0.0565], ["Ga", 0.3322, 0.9977, 0.0583], ["Ga", 0.1679, 0.1674, 0.0586], ["Ga", 0.3336, 0.5008, 0.0571], ["Ga", 0.499, 0.8307, 0.057], ["Ga", 0.5009, 0.3333, 0.0579], ["Ga", 0.6697, 0.6678, 0.0569], ["Ga", 0.8326, 0.9994, 0.0585], ["Ga", 0.6678, 0.1675, 0.0576], ["Ga", 0.8339, 0.4995, 0.0563], ["Ga", 0.9983, 0.8303, 0.0585], ["Ga", 0.9999, 0.3337, 0.0575], ["N", 0.0, 0.5, 0.0717], ["N", 0.1667, 0.8333, 0.0717], ["N", 0.0, 0.0, 0.0717], ["N", 0.1667, 0.3333, 0.0717], ["N", 0.3333, 0.6667, 0.0717], ["N", 0.3333, 0.1667, 0.0717], ["N", 0.5, 0.5, 0.0717], ["N", 0.6667, 0.8333, 0.0717], ["N", 0.5, 0.0, 0.0717], ["N", 0.6667, 0.3333, 0.0717], ["N", 0.8333, 0.6667, 0.0717], ["N", 0.8333, 0.1667, 0.0717], ["Ga", 0.0, 0.5, 0.115], ["Ga", 0.1667, 0.8333, 0.115], ["Ga", 0.0, 0.0, 0.115], ["Ga", 0.1667, 0.3333, 0.115], ["Ga", 0.3333, 0.6667, 0.115], ["Ga", 0.3333, 0.1667, 0.115], ["Ga", 0.5, 0.5, 0.115], ["Ga", 0.6667, 0.8333, 0.115], ["Ga", 0.5, 0.0, 0.115], ["Ga", 0.6667, 0.3333, 0.115], ["Ga", 0.8333, 0.6667, 0.115], ["Ga", 0.8333, 0.1667, 0.115], ["N", 0.1667, 0.6667, 0.1292], ["N", 0.3333, 1.0, 0.1292], ["N", 0.1667, 0.1667, 0.1292], ["N", 0.3333, 0.5, 0.1292], ["N", 0.5, 0.8333, 0.1292], ["N", 0.5, 0.3333, 0.1292], ["N", 0.6667, 0.6667, 0.1292], ["N", 0.8333, 1.0, 0.1292], ["N", 0.6667, 0.1667, 0.1292], ["N", 0.8333, 0.5, 0.1292], ["N", 0.0, 0.8333, 0.1292], ["N", 1.0, 0.3333, 0.1292], ["Ga", 0.1667, 0.6667, 0.1725], ["Ga", 0.3333, 1.0, 0.1725], ["Ga", 0.1667, 0.1667, 0.1725], ["Ga", 0.3333, 0.5, 0.1725], ["Ga", 0.5, 0.8333, 0.1725], ["Ga", 0.5, 0.3333, 0.1725], ["Ga", 0.6667, 0.6667, 0.1725], ["Ga", 0.8333, 1.0, 0.1725], ["Ga", 0.6667, 0.1667, 0.1725], ["Ga", 0.8333, 0.5, 0.1725], ["Ga", 0.0, 0.8333, 0.1725], ["Ga", 1.0, 0.3333, 0.1725], ["N", 0.0, 0.5, 0.1867], ["N", 0.1667, 0.8333, 0.1867], ["N", 0.0, 0.0, 0.1867], ["N", 0.1667, 0.3333, 0.1867], ["N", 0.3333, 0.6667, 0.1867], ["N", 0.3333, 0.1667, 0.1867], ["N", 0.5, 0.5, 0.1867], ["N", 0.6667, 0.8333, 0.1867], ["N", 0.5, 0.0, 0.1867], ["N", 0.6667, 0.3333, 0.1867], ["N", 0.8333, 0.6667, 0.1867], ["N", 0.8333, 0.1667, 0.1867], ["Ga", 0.0, 0.5, 0.23], ["Ga", 0.1667, 0.8333, 0.23], ["Ga", 0.0, 0.0, 0.23], ["Ga", 0.1667, 0.3333, 0.23], ["Ga", 0.3333, 0.6667, 0.23], ["Ga", 0.3333, 0.1667, 0.23], ["Ga", 0.5, 0.5, 0.23], ["Ga", 0.6667, 0.8333, 0.23], ["Ga", 0.5, 0.0, 0.23], ["Ga", 0.6667, 0.3333, 0.23], ["Ga", 0.8333, 0.6667, 0.23], ["Ga", 0.8333, 0.1667, 0.23], ["N", 0.1667, 0.6667, 0.2442], ["N", 0.3333, 1.0, 0.2442], ["N", 0.1667, 0.1667, 0.2442], ["N", 0.3333, 0.5, 0.2442], ["N", 0.5, 0.8333, 0.2442], ["N", 0.5, 0.3333, 0.2442], ["N", 0.6667, 0.6667, 0.2442], ["N", 0.8333, 1.0, 0.2442], ["N", 0.6667, 0.1667, 0.2442], ["N", 0.8333, 0.5, 0.2442], ["N", 0.0, 0.8333, 0.2442], ["N", 1.0, 0.3333, 0.2442], ["H", 0.3333, 1.0, 0.2668], ["H", 0.1667, 0.1667, 0.2668], ["H", 0.3333, 0.5, 0.2668], ["H", 0.5, 0.8333, 0.2668], ["H", 0.6667, 0.6667, 0.2668], ["H", 0.6667, 0.1667, 0.2668], ["H", 0.8333, 0.5, 0.2668], ["H", 0.0, 0.8333, 0.2668], ["H", 1.0, 0.3333, 0.2668], ["Al", 0.7215, 0.9357, 0.84], ["Al", 0.8037, 0.4353, 0.8537], ["O", 0.8595, 0.7706, 0.8143], ["O", 0.5049, 0.4826, 0.752], ["Al", 0.8662, 0.9778, 0.9465], ["Al", 0.5952, 0.6781, 0.7472], ["O", 0.6806, 0.5311, 0.803], ["O", 0.7646, 0.9969, 0.8055], ["O", 0.0313, 0.1019, 0.8635], ["Al", 0.1925, 0.3997, 0.8128], ["O", 0.7617, 0.0697, 0.8684], ["Be", 0.4456, 0.9082, 0.8386], ["O", 0.1288, 0.3822, 0.7489], ["O", 0.4204, 0.6686, 0.7432], ["O", 0.3286, 0.4309, 0.7075], ["O", 0.9644, 0.239, 0.7013], ["Al", 0.5851, 0.9785, 0.8801], ["Al", 0.1926, 0.8248, 0.7276], ["Be", 0.1686, 0.0875, 0.7357], ["O", 0.6572, 0.339, 0.6596], ["O", 0.1783, 0.1174, 0.7012], ["O", 0.1708, 0.3035, 0.6604], ["O", 0.536, 0.8978, 0.9142], ["Al", 0.1722, 0.154, 0.9507], ["Al", 0.2148, 0.8488, 0.7957], ["O", 0.7471, 0.8716, 0.7449], ["Al", 0.5065, 0.5096, 0.7986], ["Al", 0.888, 0.5239, 0.9355], ["O", 0.0432, 0.6734, 0.7156], ["O", 0.0648, 0.7394, 0.9678], ["O", 0.5169, 0.0247, 0.9621], ["O", 0.6613, 0.8607, 0.6616], ["O", 0.2819, 0.8303, 0.7612], ["Al", 0.4409, 0.8442, 0.74], ["Al", 0.9446, 0.6287, 0.6816], ["Be", 0.0503, 0.4404, 0.767], ["Be", 0.0983, 0.6619, 0.8867], ["O", 0.6052, 0.2991, 0.9594], ["O", 0.5041, 0.3099, 0.706], ["Be", 0.6422, 0.2601, 0.9245], ["O", 0.5238, 0.526, 0.9619], ["Al", 0.65, 0.0151, 0.9425], ["Al", 0.5267, 0.1916, 0.6796], ["Be", 0.7687, 0.6851, 0.7878], ["Al", 0.9275, 0.9231, 0.8761], ["O", 0.3113, 0.8144, 0.8228], ["O", 0.5742, 0.9987, 0.7592], ["O", 0.0543, 0.893, 0.8568], ["O", 0.2637, 0.5329, 0.8414], ["Al", 0.7319, 0.9938, 0.7692], ["O", 0.0211, 0.0761, 0.7486], ["O", 0.8903, 0.8726, 0.7023], ["Al", 0.3215, 0.4756, 0.7473], ["Al", 0.289, 0.188, 0.7927], ["O", 0.3449, 0.8601, 0.7078], ["O", 0.2697, 0.368, 0.8801], ["Al", 0.7144, 0.8476, 0.6983], ["Be", 0.3389, 0.2833, 0.8953], ["O", 0.9929, 0.0406, 0.6576], ["O", 0.58, 0.8873, 0.7102], ["O", 0.9438, 0.4895, 0.7616], ["Al", 0.3922, 0.0464, 0.9392], ["O", 0.6191, 0.6934, 0.7859], ["O", 0.6186, 0.3094, 0.8476], ["O", 0.3484, 0.6412, 0.9522], ["O", 0.6899, 0.8822, 0.9594], ["O", 0.3058, 0.118, 0.962], ["Al", 0.4203, 0.5349, 0.9331], ["Al", 0.3646, 0.7472, 0.9173], ["O", 0.708, 0.161, 0.9169], ["O", 0.6205, 0.2826, 0.7635], ["O", 0.3227, 0.1764, 0.8648], ["O", 0.1458, 0.2994, 0.9605], ["Al", 0.4903, 0.3171, 0.7459], ["O", 0.7295, 0.4203, 0.9149], ["O", 0.2867, 0.8639, 0.9315], ["Al", 0.1099, 0.2279, 0.891], ["O", 0.0735, 0.4502, 0.8004], ["O", 0.4785, 0.028, 0.8602], ["O", 0.3848, 0.685, 0.6661], ["O", 0.3673, 0.1866, 0.6608], ["O", 0.6855, 0.2099, 0.705], ["Be", 0.966, 0.5167, 0.7979], ["O", 0.8022, 0.6269, 0.6606], ["Al", 0.9943, 0.2138, 0.7377], ["O", 0.1821, 0.2268, 0.8161], ["O", 0.9941, 0.2572, 0.9117], ["Be", 0.002, 0.1904, 0.6696], ["Al", 0.4804, 0.1815, 0.8692], ["Al", 0.9251, 0.885, 0.7416], ["Al", 0.4451, 0.5807, 0.6864], ["Al", 0.6444, 0.3562, 0.8054], ["O", 0.4989, 0.0239, 0.6619], ["O", 0.789, 0.5852, 0.9573], ["O", 0.0173, 0.0078, 0.9647], ["O", 0.8904, 0.941, 0.9119], ["O", 0.1099, 0.9202, 0.7368], ["O", 0.2574, 0.7078, 0.8849], ["O", 0.3318, 0.4664, 0.7877], ["O", 0.8319, 0.1722, 0.7547], ["Al", 0.6781, 0.1779, 0.7441], ["Al", 0.0509, 0.9594, 0.6826], ["O", 0.0493, 0.6997, 0.8017], ["O", 0.8454, 0.7046, 0.7557], ["O", 0.084, 0.8242, 0.6659], ["O", 0.9545, 0.478, 0.6661], ["O", 0.8262, 0.4182, 0.8148], ["Al", 0.9736, 0.7288, 0.8355], ["Al", 0.164, 0.0775, 0.843], ["O", 0.2261, 0.0157, 0.8078], ["O", 0.6095, 0.6604, 0.7062], ["O", 0.8158, 0.6019, 0.8575], ["O", 0.7901, 0.5158, 0.7081], ["Al", 0.6149, 0.4507, 0.9405], ["Al", 0.8508, 0.2944, 0.6835], ["Al", 0.3907, 0.5355, 0.8665], ["O", 0.541, 0.8542, 0.8497], ["O", 0.5231, 0.559, 0.8409], ["Al", 0.6531, 0.4815, 0.682], ["O", 0.4293, 0.6285, 0.9009], ["O", 0.5013, 0.487, 0.6622], ["O", 0.0562, 0.6396, 0.8541], ["O", 0.7619, 0.8222, 0.8592], ["Al", 0.8942, 0.5869, 0.74], ["O", 0.4848, 0.1656, 0.9097], ["O", 0.8625, 0.1927, 0.6553], ["Al", 0.8458, 0.2236, 0.8904], ["Al", 0.7125, 0.6591, 0.839], ["Be", 0.9902, 0.2936, 0.9462], ["O", 0.8528, 0.1372, 0.9592], ["Al", 0.2219, 0.6646, 0.8458], ["O", 0.1998, 0.169, 0.9137], ["Al", 0.2964, 0.2791, 0.6835], ["Be", 0.1297, 0.7659, 0.9379], ["O", 0.9584, 0.427, 0.9565], ["O", 0.4616, 0.3144, 0.8004], ["Al", 0.474, 0.8686, 0.6802], ["O", 0.4623, 0.4067, 0.9158], ["O", 0.3073, 0.194, 0.7537], ["O", 0.0281, 0.6556, 0.9154], ["O", 0.8925, 0.378, 0.8749]]}, "structure_after_r2scan": {"lattice_angstrom": [[9.567, 5.524, 0.0], [-9.567, 5.524, 0.0], [0.0, 0.0, 45.166]], "sites_fractional": [["Ga", 0.9941, 0.4957, 0.6241], ["Ga", 0.1542, 0.8372, 0.6256], ["Ga", 0.9983, 0.0084, 0.6191], ["Ga", 0.1693, 0.3351, 0.6201], ["Ga", 0.3376, 0.6716, 0.6239], ["Ga", 0.3348, 0.1715, 0.621], ["Ga", 0.5009, 0.5024, 0.6206], ["Ga", 0.6684, 0.8431, 0.6222], ["Ga", 0.499, 0.0088, 0.6202], ["Ga", 0.6677, 0.3405, 0.6188], ["Ga", 0.8281, 0.6679, 0.6208], ["Ga", 0.8335, 0.1706, 0.617], ["N", 0.1649, 0.6705, 0.6122], ["N", 0.3251, 0.998, 0.6084], ["N", 0.1705, 0.1701, 0.6053], ["N", 0.3356, 0.5069, 0.6078], ["N", 0.4979, 0.8393, 0.6078], ["N", 0.5, 0.3381, 0.6056], ["N", 0.664, 0.6726, 0.6075], ["N", 0.8307, 0.0027, 0.605], ["N", 0.6651, 0.172, 0.6058], ["N", 0.8365, 0.5046, 0.6063], ["N", 0.9944, 0.8362, 0.6073], ["N", 0.0058, 0.3419, 0.606], ["Ga", 0.1663, 0.6673, 0.5659], ["Ga", 0.331, 0.9991, 0.5645], ["Ga", 0.1676, 0.1672, 0.5631], ["Ga", 0.3337, 0.5012, 0.5642], ["Ga", 0.4998, 0.8338, 0.5644], ["Ga", 0.4996, 0.3339, 0.5631], ["Ga", 0.6665, 0.6678, 0.5641], ["Ga", 0.8327, 0.9994, 0.5628], ["Ga", 0.6661, 0.1671, 0.563], ["Ga", 0.8346, 0.5007, 0.5636], ["Ga", 0.9997, 0.8336, 0.5641], ["Ga", 0.0018, 0.3358, 0.5634], ["N", 0.0, 0.5, 0.5495], ["N", 0.1667, 0.8333, 0.5495], ["N", 0.0, 0.0, 0.5495], ["N", 0.1667, 0.3333, 0.5495], ["N", 0.3333, 0.6667, 0.5495], ["N", 0.3333, 0.1667, 0.5495], ["N", 0.5, 0.5, 0.5495], ["N", 0.6667, 0.8333, 0.5495], ["N", 0.5, 0.0, 0.5495], ["N", 0.6667, 0.3333, 0.5495], ["N", 0.8333, 0.6667, 0.5495], ["N", 0.8333, 0.1667, 0.5495], ["Ga", 0.0, 0.5, 0.5062], ["Ga", 0.1667, 0.8333, 0.5062], ["Ga", 0.0, 0.0, 0.5062], ["Ga", 0.1667, 0.3333, 0.5062], ["Ga", 0.3333, 0.6667, 0.5062], ["Ga", 0.3333, 0.1667, 0.5062], ["Ga", 0.5, 0.5, 0.5062], ["Ga", 0.6667, 0.8333, 0.5062], ["Ga", 0.5, 0.0, 0.5062], ["Ga", 0.6667, 0.3333, 0.5062], ["Ga", 0.8333, 0.6667, 0.5062], ["Ga", 0.8333, 0.1667, 0.5062], ["N", 0.1667, 0.6667, 0.492], ["N", 0.3333, 1.0, 0.492], ["N", 0.1667, 0.1667, 0.492], ["N", 0.3333, 0.5, 0.492], ["N", 0.5, 0.8333, 0.492], ["N", 0.5, 0.3333, 0.492], ["N", 0.6667, 0.6667, 0.492], ["N", 0.8333, 1.0, 0.492], ["N", 0.6667, 0.1667, 0.492], ["N", 0.8333, 0.5, 0.492], ["N", 0.0, 0.8333, 0.492], ["N", 1.0, 0.3333, 0.492], ["Ga", 0.1667, 0.6667, 0.4487], ["Ga", 0.3333, 1.0, 0.4487], ["Ga", 0.1667, 0.1667, 0.4487], ["Ga", 0.3333, 0.5, 0.4487], ["Ga", 0.5, 0.8333, 0.4487], ["Ga", 0.5, 0.3333, 0.4487], ["Ga", 0.6667, 0.6667, 0.4487], ["Ga", 0.8333, 1.0, 0.4487], ["Ga", 0.6667, 0.1667, 0.4487], ["Ga", 0.8333, 0.5, 0.4487], ["Ga", 0.0, 0.8333, 0.4487], ["Ga", 1.0, 0.3333, 0.4487], ["N", 0.0, 0.5, 0.4345], ["N", 0.1667, 0.8333, 0.4345], ["N", 0.0, 0.0, 0.4345], ["N", 0.1667, 0.3333, 0.4345], ["N", 0.3333, 0.6667, 0.4345], ["N", 0.3333, 0.1667, 0.4345], ["N", 0.5, 0.5, 0.4345], ["N", 0.6667, 0.8333, 0.4345], ["N", 0.5, 0.0, 0.4345], ["N", 0.6667, 0.3333, 0.4345], ["N", 0.8333, 0.6667, 0.4345], ["N", 0.8333, 0.1667, 0.4345], ["Ga", 0.0, 0.5, 0.3912], ["Ga", 0.1667, 0.8333, 0.3912], ["Ga", 0.0, 0.0, 0.3912], ["Ga", 0.1667, 0.3333, 0.3912], ["Ga", 0.3333, 0.6667, 0.3912], ["Ga", 0.3333, 0.1667, 0.3912], ["Ga", 0.5, 0.5, 0.3912], ["Ga", 0.6667, 0.8333, 0.3912], ["Ga", 0.5, 0.0, 0.3912], ["Ga", 0.6667, 0.3333, 0.3912], ["Ga", 0.8333, 0.6667, 0.3912], ["Ga", 0.8333, 0.1667, 0.3912], ["N", 0.1667, 0.6667, 0.377], ["N", 0.3333, 1.0, 0.377], ["N", 0.1667, 0.1667, 0.377], ["N", 0.3333, 0.5, 0.377], ["N", 0.5, 0.8333, 0.377], ["N", 0.5, 0.3333, 0.377], ["N", 0.6667, 0.6667, 0.377], ["N", 0.8333, 1.0, 0.377], ["N", 0.6667, 0.1667, 0.377], ["N", 0.8333, 0.5, 0.377], ["N", 0.0, 0.8333, 0.377], ["N", 1.0, 0.3333, 0.377], ["H", 0.3333, 1.0, 0.3544], ["H", 0.1667, 0.1667, 0.3544], ["H", 0.3333, 0.5, 0.3544], ["H", 0.5, 0.8333, 0.3544], ["H", 0.6667, 0.6667, 0.3544], ["H", 0.6667, 0.1667, 0.3544], ["H", 0.8333, 0.5, 0.3544], ["H", 0.0, 0.8333, 0.3544], ["H", 1.0, 0.3333, 0.3544], ["Ga", 0.998, 0.4926, 0.9969], ["Ga", 0.1577, 0.8201, 0.0013], ["Ga", 0.0033, 0.9952, 0.0055], ["Ga", 0.1674, 0.3305, 0.0014], ["Ga", 0.3345, 0.6602, 0.9949], ["Ga", 0.3372, 0.1602, 0.0024], ["Ga", 0.505, 0.502, 0.002], ["Ga", 0.6684, 0.8328, 0.9999], ["Ga", 0.4996, 0.9968, 0.0023], ["Ga", 0.6634, 0.327, 0.9984], ["Ga", 0.8389, 0.6597, 0.9962], ["Ga", 0.8373, 0.1621, 0.0011], ["N", 0.1696, 0.6551, 0.0128], ["N", 0.3295, 0.9894, 0.0149], ["N", 0.1723, 0.166, 0.0156], ["N", 0.3349, 0.4991, 0.0133], ["N", 0.4977, 0.8264, 0.0127], ["N", 0.5003, 0.3312, 0.0148], ["N", 0.6747, 0.6696, 0.0135], ["N", 0.8342, 0.9965, 0.0157], ["N", 0.67, 0.1644, 0.0141], ["N", 0.8334, 0.4928, 0.013], ["N", 0.9946, 0.8252, 0.0161], ["N", 0.0008, 0.3301, 0.0143], ["Ga", 0.1673, 0.6636, 0.0563], ["Ga", 0.3321, 0.998, 0.058], ["Ga", 0.168, 0.1677, 0.0584], ["Ga", 0.3335, 0.5011, 0.0569], ["Ga", 0.4988, 0.8309, 0.0568], ["Ga", 0.5007, 0.3335, 0.0578], ["Ga", 0.6698, 0.6683, 0.0568], ["Ga", 0.8325, 0.9995, 0.0583], ["Ga", 0.6679, 0.1678, 0.0574], ["Ga", 0.8338, 0.4996, 0.0563], ["Ga", 0.9982, 0.8306, 0.0583], ["Ga", 0.9999, 0.3339, 0.0573], ["N", 0.0, 0.5, 0.0717], ["N", 0.1667, 0.8333, 0.0717], ["N", 0.0, 0.0, 0.0717], ["N", 0.1667, 0.3333, 0.0717], ["N", 0.3333, 0.6667, 0.0717], ["N", 0.3333, 0.1667, 0.0717], ["N", 0.5, 0.5, 0.0717], ["N", 0.6667, 0.8333, 0.0717], ["N", 0.5, 0.0, 0.0717], ["N", 0.6667, 0.3333, 0.0717], ["N", 0.8333, 0.6667, 0.0717], ["N", 0.8333, 0.1667, 0.0717], ["Ga", 0.0, 0.5, 0.115], ["Ga", 0.1667, 0.8333, 0.115], ["Ga", 0.0, 0.0, 0.115], ["Ga", 0.1667, 0.3333, 0.115], ["Ga", 0.3333, 0.6667, 0.115], ["Ga", 0.3333, 0.1667, 0.115], ["Ga", 0.5, 0.5, 0.115], ["Ga", 0.6667, 0.8333, 0.115], ["Ga", 0.5, 0.0, 0.115], ["Ga", 0.6667, 0.3333, 0.115], ["Ga", 0.8333, 0.6667, 0.115], ["Ga", 0.8333, 0.1667, 0.115], ["N", 0.1667, 0.6667, 0.1292], ["N", 0.3333, 1.0, 0.1292], ["N", 0.1667, 0.1667, 0.1292], ["N", 0.3333, 0.5, 0.1292], ["N", 0.5, 0.8333, 0.1292], ["N", 0.5, 0.3333, 0.1292], ["N", 0.6667, 0.6667, 0.1292], ["N", 0.8333, 1.0, 0.1292], ["N", 0.6667, 0.1667, 0.1292], ["N", 0.8333, 0.5, 0.1292], ["N", 0.0, 0.8333, 0.1292], ["N", 1.0, 0.3333, 0.1292], ["Ga", 0.1667, 0.6667, 0.1725], ["Ga", 0.3333, 1.0, 0.1725], ["Ga", 0.1667, 0.1667, 0.1725], ["Ga", 0.3333, 0.5, 0.1725], ["Ga", 0.5, 0.8333, 0.1725], ["Ga", 0.5, 0.3333, 0.1725], ["Ga", 0.6667, 0.6667, 0.1725], ["Ga", 0.8333, 1.0, 0.1725], ["Ga", 0.6667, 0.1667, 0.1725], ["Ga", 0.8333, 0.5, 0.1725], ["Ga", 0.0, 0.8333, 0.1725], ["Ga", 1.0, 0.3333, 0.1725], ["N", 0.0, 0.5, 0.1867], ["N", 0.1667, 0.8333, 0.1867], ["N", 0.0, 0.0, 0.1867], ["N", 0.1667, 0.3333, 0.1867], ["N", 0.3333, 0.6667, 0.1867], ["N", 0.3333, 0.1667, 0.1867], ["N", 0.5, 0.5, 0.1867], ["N", 0.6667, 0.8333, 0.1867], ["N", 0.5, 0.0, 0.1867], ["N", 0.6667, 0.3333, 0.1867], ["N", 0.8333, 0.6667, 0.1867], ["N", 0.8333, 0.1667, 0.1867], ["Ga", 0.0, 0.5, 0.23], ["Ga", 0.1667, 0.8333, 0.23], ["Ga", 0.0, 0.0, 0.23], ["Ga", 0.1667, 0.3333, 0.23], ["Ga", 0.3333, 0.6667, 0.23], ["Ga", 0.3333, 0.1667, 0.23], ["Ga", 0.5, 0.5, 0.23], ["Ga", 0.6667, 0.8333, 0.23], ["Ga", 0.5, 0.0, 0.23], ["Ga", 0.6667, 0.3333, 0.23], ["Ga", 0.8333, 0.6667, 0.23], ["Ga", 0.8333, 0.1667, 0.23], ["N", 0.1667, 0.6667, 0.2442], ["N", 0.3333, 1.0, 0.2442], ["N", 0.1667, 0.1667, 0.2442], ["N", 0.3333, 0.5, 0.2442], ["N", 0.5, 0.8333, 0.2442], ["N", 0.5, 0.3333, 0.2442], ["N", 0.6667, 0.6667, 0.2442], ["N", 0.8333, 1.0, 0.2442], ["N", 0.6667, 0.1667, 0.2442], ["N", 0.8333, 0.5, 0.2442], ["N", 0.0, 0.8333, 0.2442], ["N", 1.0, 0.3333, 0.2442], ["H", 0.3333, 1.0, 0.2668], ["H", 0.1667, 0.1667, 0.2668], ["H", 0.3333, 0.5, 0.2668], ["H", 0.5, 0.8333, 0.2668], ["H", 0.6667, 0.6667, 0.2668], ["H", 0.6667, 0.1667, 0.2668], ["H", 0.8333, 0.5, 0.2668], ["H", 0.0, 0.8333, 0.2668], ["H", 1.0, 0.3333, 0.2668], ["Al", 0.7267, 0.9475, 0.8396], ["Al", 0.8032, 0.442, 0.8539], ["O", 0.8606, 0.7776, 0.8146], ["O", 0.5078, 0.4915, 0.7518], ["Al", 0.8662, 0.9843, 0.9464], ["Al", 0.5957, 0.6881, 0.7474], ["O", 0.6836, 0.5384, 0.8024], ["O", 0.7754, 0.0121, 0.8055], ["O", 0.0319, 0.1098, 0.8631], ["Al", 0.1958, 0.4063, 0.8126], ["O", 0.7601, 0.0789, 0.8684], ["Be", 0.4452, 0.9128, 0.8375], ["O", 0.1314, 0.3891, 0.7492], ["O", 0.422, 0.6794, 0.7438], ["O", 0.3322, 0.4422, 0.7077], ["O", 0.9718, 0.2444, 0.7016], ["Al", 0.5827, 0.9825, 0.8789], ["Al", 0.1963, 0.8314, 0.7257], ["Be", 0.1738, 0.099, 0.7348], ["O", 0.6574, 0.3441, 0.6595], ["O", 0.1801, 0.1395, 0.7015], ["O", 0.1764, 0.3139, 0.66], ["O", 0.5347, 0.9028, 0.9132], ["Al", 0.171, 0.1562, 0.9502], ["Al", 0.2154, 0.855, 0.7955], ["O", 0.7493, 0.8801, 0.7454], ["Al", 0.5098, 0.5168, 0.7982], ["Al", 0.8872, 0.5271, 0.9353], ["O", 0.047, 0.6758, 0.7157], ["O", 0.0672, 0.7447, 0.9673], ["O", 0.5136, 0.0256, 0.9618], ["O", 0.659, 0.8705, 0.6617], ["O", 0.2823, 0.8445, 0.7602], ["Al", 0.4446, 0.8557, 0.7399], ["Al", 0.9462, 0.6321, 0.6819], ["Be", 0.0522, 0.4468, 0.7674], ["Be", 0.0958, 0.6612, 0.8864], ["O", 0.6028, 0.302, 0.9596], ["O", 0.5089, 0.3183, 0.7061], ["Be", 0.6406, 0.2635, 0.9247], ["O", 0.5231, 0.5296, 0.9618], ["Al", 0.6463, 0.0171, 0.9419], ["Al", 0.5295, 0.1975, 0.6798], ["Be", 0.7729, 0.6935, 0.7878], ["Al", 0.9296, 0.9316, 0.876], ["O", 0.3107, 0.817, 0.8221], ["O", 0.5779, 0.0084, 0.7597], ["O", 0.0556, 0.9005, 0.8569], ["O", 0.2673, 0.5393, 0.8411], ["Al", 0.7358, 0.0029, 0.7696], ["O", 0.0265, 0.0811, 0.7495], ["O", 0.889, 0.8835, 0.702], ["Al", 0.3238, 0.4856, 0.7473], ["Al", 0.2921, 0.1944, 0.7926], ["O", 0.3504, 0.8684, 0.707], ["O", 0.2691, 0.3754, 0.8804], ["Al", 0.716, 0.8581, 0.6984], ["Be", 0.3381, 0.2891, 0.8949], ["O", 0.0038, 0.0466, 0.6583], ["O", 0.5849, 0.8993, 0.7106], ["O", 0.9453, 0.495, 0.7619], ["Al", 0.39, 0.0477, 0.9386], ["O", 0.6218, 0.7014, 0.7859], ["O", 0.6187, 0.3142, 0.8476], ["O", 0.348, 0.6436, 0.9519], ["O", 0.6894, 0.8879, 0.9592], ["O", 0.3039, 0.1194, 0.9616], ["Al", 0.4213, 0.539, 0.9327], ["Al", 0.3644, 0.7495, 0.9166], ["O", 0.7096, 0.1677, 0.9179], ["O", 0.625, 0.2918, 0.7633], ["O", 0.3239, 0.1842, 0.8647], ["O", 0.1467, 0.302, 0.9605], ["Al", 0.4943, 0.3259, 0.746], ["O", 0.7276, 0.4238, 0.9152], ["O", 0.2857, 0.8659, 0.9306], ["Al", 0.1091, 0.2349, 0.8909], ["O", 0.0771, 0.4587, 0.8008], ["O", 0.474, 0.0307, 0.8595], ["O", 0.3883, 0.6918, 0.6658], ["O", 0.3689, 0.192, 0.6612], ["O", 0.6915, 0.2176, 0.705], ["Be", 0.9675, 0.5237, 0.7982], ["O", 0.804, 0.6299, 0.6607], ["Al", 0.9998, 0.2194, 0.7381], ["O", 0.1846, 0.2333, 0.8158], ["O", 0.994, 0.2644, 0.9117], ["Be", 0.0112, 0.1957, 0.6702], ["Al", 0.4797, 0.1858, 0.8689], ["Al", 0.9249, 0.8931, 0.7411], ["Al", 0.4484, 0.5893, 0.6865], ["Al", 0.6467, 0.3636, 0.8054], ["O", 0.5032, 0.0318, 0.6617], ["O", 0.7886, 0.5877, 0.9575], ["O", 0.0163, 0.0103, 0.9645], ["O", 0.8913, 0.9507, 0.9117], ["O", 0.1119, 0.9302, 0.7294], ["O", 0.2545, 0.7054, 0.8847], ["O", 0.3347, 0.4734, 0.7875], ["O", 0.8362, 0.1791, 0.7543], ["Al", 0.683, 0.1873, 0.7444], ["Al", 0.0595, 0.9677, 0.6854], ["O", 0.05, 0.7069, 0.8014], ["O", 0.856, 0.7175, 0.756], ["O", 0.0867, 0.8285, 0.6663], ["O", 0.9552, 0.4805, 0.6662], ["O", 0.828, 0.4258, 0.8151], ["Al", 0.9747, 0.7357, 0.8354], ["Al", 0.1649, 0.0848, 0.8429], ["O", 0.2276, 0.0218, 0.8076], ["O", 0.6109, 0.6721, 0.7064], ["O", 0.8155, 0.6087, 0.8577], ["O", 0.7928, 0.5256, 0.7087], ["Al", 0.614, 0.4543, 0.9404], ["Al", 0.8575, 0.2976, 0.6841], ["Al", 0.3925, 0.5414, 0.8663], ["O", 0.5444, 0.863, 0.8481], ["O", 0.5253, 0.5652, 0.8409], ["Al", 0.6555, 0.4848, 0.6823], ["O", 0.4337, 0.6348, 0.9008], ["O", 0.5018, 0.4912, 0.6627], ["O", 0.0563, 0.645, 0.8537], ["O", 0.7637, 0.8323, 0.8592], ["Al", 0.8989, 0.595, 0.7404], ["O", 0.4842, 0.1675, 0.9095], ["O", 0.8682, 0.1961, 0.6557], ["Al", 0.8443, 0.2306, 0.8908], ["Al", 0.7138, 0.6681, 0.8393], ["Be", 0.9897, 0.2982, 0.9461], ["O", 0.8555, 0.1425, 0.9593], ["Al", 0.2206, 0.6672, 0.8451], ["O", 0.198, 0.1735, 0.9132], ["Al", 0.3033, 0.2929, 0.6832], ["Be", 0.129, 0.769, 0.9372], ["O", 0.9585, 0.4308, 0.9564], ["O", 0.4643, 0.3219, 0.8], ["Al", 0.4832, 0.8777, 0.6797], ["O", 0.462, 0.4103, 0.9157], ["O", 0.3119, 0.1977, 0.7536], ["O", 0.0257, 0.6587, 0.9151], ["O", 0.8916, 0.3862, 0.8757]]}, "definitions": "The barrier for holes is the channel's valence edge less the insulator's, and that for electrons is the insulator's conduction edge less the channel's. By our own rule, the glass's valence edge passes over one filled level for every 20 anions, which in oxides usually puts it 0.2 to 0.7 eV under the highest, and with nitrogen can put it further. Its conduction edge passes over up to as many empty levels that are spread over fewer than ten atoms.", "run_times": ["r²SCAN and HSE06 on the channel's crystal (4 atoms): 11 s on 16 vCPUs (Intel Xeon).", "melt, quench and vibrations of the glass with PET-MAD, 6 runs (132 atoms): 2,837 to 5,105 s each on 4 vCPUs (AMD EPYC).", "r²SCAN relaxation of the glass in the DFT code, 6 runs (132 atoms): 118 to 275 s each on 16 vCPUs (AMD EPYC).", "levels of the glass in the DFT code, once with HSE06 and twice with dielectric-dependent PBE0, 6 runs (132 atoms): 145 to 341 s each on 16 vCPUs (AMD EPYC, Intel Xeon).", "melt and quench of the insulator on the channel with PET-MAD, 10 runs (309 atoms): 724 to 2,104 s each on 16 vCPUs (AMD EPYC, Intel Xeon).", "r²SCAN relaxation of the stack in the DFT code, 10 runs (399 atoms): 314 to 657 s each on 16 vCPUs (AMD EPYC, Intel Xeon)."]}